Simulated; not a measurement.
{"formula": "C12H12N2O2S2Zn", "space_group": "Fdd2", "property": "relaxed structure and formation energy", "method": {"name": "r²SCAN+rVV10", "program": "dft", "known_error": "On molecular and organic crystals with hydrogen in our tests, none with a Hubbard U, it put 14 formation energies 0.1 eV per atom below their measured enthalpies, and made volumes 5% too small, on average. Its competing phases and elements may have used any of our builds. Put on one zero, their energies agreed within 0.13 meV per atom in nine of ten, but about one magnetic run in fifty ended in another state."}, "notes": ["A learned potential took the relaxation's first steps, and DFT finished it. No distortion of lower symmetry was looked for, except any that an order of spins or orbitals brings, so the crystal may be unstable against one.", "The hull is built from a list of measured and predicted phases of these elements, in the same method. Most of those were relaxed by a learned potential and then loosely by DFT, which in a few left the potential's cell as it was.", "The formation energy leaves out zero-point energy, which matters with so much hydrogen.", "The cohesive energy is relative to free atoms, and not to free molecules.", "An organic compound can lie far above the hull and still keep, since its bonds change only over high barriers.", "The groups are judged by their atoms' distances, and leave out bonds to metals.", "A label such as H1 counts that element's sites, in the structure's order.", "The formation energy is relative to N₂ molecules, H₂ molecules, hcp Zn, graphite, O₂ molecules and orthorhombic S₈.", "Our list of phases has no other structure of this formula, so none was compared.", "In a crystal of molecules, the gap in r²SCAN+rVV10 was typically 35 to 45% narrower than by G₀W₀ in our tests."], "structure": {"cell": {"a": 7.977, "b": 25.553, "c": 12.25}, "sites": [["N", "16b", 0.0045, 0.1673, 0], ["H", "16b", 0.0022, 0.4598, 0.047], ["H", "16b", 0.0209, 0.1362, 0.5155], ["H", "16b", 0.0152, 0.0715, 0.316], ["H", "16b", 0.0698, 0.3273, 0.6633], ["H", "16b", 0.0735, 0.2423, 0.9542], ["H", "16b", 0.0885, 0.2688, 0.5857], ["Zn", "8a", 0, 0, 0.9875], ["C", "16b", 0.0156, 0.1145, 0.9882], ["C", "16b", 0.0524, 0.3791, 0.0828], ["C", "16b", 0.067, 0.4326, 0.0998], ["C", "16b", 0.087, 0.2013, 0.9339], ["C", "16b", 0.1052, 0.311, 0.5844], ["C", "16b", 0.1182, 0.0934, 0.902], ["O", "16b", 0.1153, 0.2933, 0.139], ["S", "16b", 0.0926, 0.4264, 0.5755]], "relaxed_in": "r²SCAN+rVV10", "before_relaxation": {"source": "a measured one from the Crystallography Open Database", "space_group": "Fdd2", "cell": {"a": 8.224, "b": 25.738, "c": 12.297}, "sites": [["N", "16b", 0.0053, 0.1666, 0], ["H", "16b", 0.0084, 0.4545, 0.0567], ["H", "16b", 0.0133, 0.1345, 0.5299], ["H", "16b", 0.0332, 0.0699, 0.316], ["H", "16b", 0.076, 0.3258, 0.655], ["H", "16b", 0.0802, 0.2365, 0.9469], ["H", "16b", 0.091, 0.2734, 0.5856], ["Zn", "8a", 0, 0, 0.9885], ["C", "16b", 0.017, 0.1139, 0.9887], ["C", "16b", 0.0517, 0.3781, 0.088], ["C", "16b", 0.0653, 0.4312, 0.103], ["C", "16b", 0.0886, 0.2001, 0.9352], ["C", "16b", 0.1038, 0.3113, 0.5837], ["C", "16b", 0.1185, 0.0922, 0.9066], ["O", "16b", 0.1154, 0.2933, 0.1427], ["S", "16b", 0.0931, 0.4262, 0.5752]]}}, "values": {"formation_energy_eV_per_atom": -0.194, "energy_above_hull_meV_per_atom": 209, "cohesive_energy_eV_per_atom": 4.83, "band_gap_eV": 2.38, "gap_is_direct": true, "least_direct_gap_eV": 2.38, "density_g_per_cm3": 1.84, "volume_Å3_per_atom": 10.07, "magnetic_order": "none", "covalent_groups_of_non_metals_per_formula_unit": {"C6H6NOS": 2}, "dimensions_of_bonding": 0, "is_polar": true, "nearest_neighbours_Å": {"H–C": 1.08, "C–O": 1.3, "N–C": 1.36, "C–S": 1.73, "Zn–O": 1.96}, "neighbours": {"N": "3 C (2 at 1.36 and 1 at 1.46 Å)", "H1, H2, H3, H4, H5 and H6": "1 C at 1.08 to 1.09 Å", "Zn": "2 O at 1.96 Å (104° apart) and 2 S at 2.29 Å [ZnO₂S₂, with angles of 90, 104, 124 and 125°]", "C1": "1 N at 1.36 Å, 1 C at 1.44 Å (N–C–C 119°) and 1 S at 1.73 Å", "C2 and C3": "1 H at 1.08 Å and 2 C at 1.37 to 1.40 Å (C–C–C 120 to 121°)", "C4": "1 H at 1.08 Å, 1 N at 1.36 Å and 1 C at 1.37 Å (N–C–C 120°)", "C5": "3 H at 1.09 Å and 1 N at 1.46 Å", "C6": "1 O at 1.30 Å and 2 C at 1.40 and 1.44 Å", "O": "1 C at 1.30 Å and 1 Zn at 1.96 Å (C–O–Zn 115°)", "S": "1 C at 1.73 Å and 1 Zn at 2.29 Å (C–S–Zn 93°)"}, "lowest_mixture_of_other_formulas": [{"formula": "C", "share_of_atoms": 0.387}, {"formula": "(NH4)2S", "space_group": "Fm-3m", "share_of_atoms": 0.355, "formation_energy_eV_per_atom": -0.377, "structure_is_from": "OQMD"}, {"formula": "H2O", "space_group": "R-3", "share_of_atoms": 0.194, "formation_energy_eV_per_atom": -1.067, "structure_is_from": "the Materials Project"}, {"formula": "ZnS", "space_group": "F-43m", "share_of_atoms": 0.065, "formation_energy_eV_per_atom": -0.973, "structure_is_from": "the Materials Project"}], "energy_above_that_mixture_meV_per_atom": 209}, "measured": ["Measured at 100 K: a = 8.224 Å, b = 25.738 Å and c = 12.297 Å (Lewis et al., Dalton transactions, 2005; COD 7008606). The relaxed volume is 4.1% smaller. In the measured cell, the relaxed fractional coordinates put every atom but H within 0.05 Å of its measured place, and every H within 0.20 Å. A measured place of H is often rough, above all where it was found with X-rays, which hardly see H and put it too near the atom that it is bonded to."], "notes_on_the_results": {"notes": ["The strongest bonds, judged by their lengths, form separate ZnC₁₂O₂N₂H₁₂S₂ groups, and the shortest contact between those is H–H at 2.05 Å. Between atoms other than H it is C–O at 3.26 Å.", "No moments survive from a start with parallel spins.", "The band gap is direct, at Γ."]}, "run_times": {"relaxation_and_ground_state": ["The learned potential PET-MAD, first guess at the structure, which DFT may not use (62 atoms): 34 s on 4 vCPUs (AMD EPYC).", "r²SCAN+rVV10 single point (62 atoms, 15 k-points, spin-polarised): 17 s on 16 vCPUs (AMD EPYC).", "r²SCAN+rVV10 relaxation, 2 runs (62 atoms): 20 s (75 k-points, 2 steps) and 36 s (15 k-points, 13 steps) on 16 vCPUs (AMD EPYC).", "r²SCAN+rVV10 single point with band energies, 2 runs (62 atoms, 15 k-points): 13 s (bands at 4 k-points) and 28 s (bands at 33 k-points) on 16 vCPUs (AMD EPYC).", "Together these used 33 vCPU-minutes."]}}